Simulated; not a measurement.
{"material": "Cr(110) on AlF₃(01−12) (rhombohedral trifluoride structure)", "family": "metal films on oxides and halides", "design": {"metal": "Cr(110)", "substrate": "AlF3(01-12)"}, "interface": "Cr(110) on AlF₃(01−12) (rhombohedral trifluoride structure)", "metal_structure": "bcc", "model": "A clean film on a clean face, at 0 K. It is strained to a common cell with at least six of its atoms to a layer, and never to a smaller one or a multiple of that, even where the two lattices match, so it usually meets the face at many different sites. The work of adhesion is the work to part them, or twice the metal's surface energy if that is less. The contact angle follows from it by the Young–Dupré equation.", "method": "r²SCAN+rVV10 with PAW at 450 eV, in our DFT code. The learned potential PET-MAD searched for the face's reconstruction and the film's placing, and DFT relaxed the lowest that it found, with the ceramic's lower half held and the film's outer layers rigid. There is no dipole correction. Each material's crystal and surface energy, and an insulator's band edges, were calculated once beforehand, and aren't among this design's timed runs.", "check_against_measurements": {"summary": "The work of adhesion was compared with published wetting, mostly read at second hand (Harding 1970, Ogino 1973, Li 1992, Gladkikh 2015, and others). Nearly all is of liquid drops, whose works were divided by 0.78, the median ratio of the liquids' measured tensions to the calculated surface energies. On 46 pairs, changes were 0.73 J/m² off, against 0.84 for predicting none, but changes of substrate alone were no better than predicting none, and Fe, Co and Ni on silica came out about 1 J/m² too low. So the least change is supported only for a change of metal. A single contact angle, fitted to all pairs, does better, at 0.60. Pairs that reacted in the laboratory were left out, though some are allowed here, such as Ti on MgO. The angle was not scored, and the height and the barrier are unchecked. Three pairs that were found later, on Y₂O₃ and BaTiO₃, were missed by 0.4 to 0.6 J/m², and leave those figures nearly as they are. Only 16 of the listed crystals were compared, so the rest are unchecked, as are films of Sb, Bi and compounds.", "properties": {"work of adhesion": {"bar": "missed, with an error in a change of 0.73 J/m² where at most 0.45 was allowed, and 73% of signs right where 80% were needed", "least_change_taken_as_resolved": "0.8 J/m²"}}, "failed": {"a work of adhesion's change between two substrates": "an error in a change of 0.68 J/m², against a bar of 0.45 and 0.60 for predicting no change"}}, "warnings": ["This face is polar, so half of its outermost plane was moved to the slab's other side. A real one may be compensated otherwise.", "This method makes chromium far too magnetic, with 2.4 to 2.8 μB inside test films and a lattice constant of 2.945 Å in our DFT code, and 2.7 μB and 2.950 Å for the crystal in VASP, against a measured 0.62 μB and 2.884 Å (as quoted by Harris-Lee et al. 2021, arXiv:2103.02532). Held nonmagnetic, in cells of other strains, its surface energy was a quarter higher, and its work to part about 0.1 J/m² higher on three oxides and 1.0 higher on one nitride. So its values needn't be real chromium's.", "The pair was screened for reactions by a potential with no spin, which can miss this metal's."], "work_of_adhesion_J_per_m2": 0.82, "work_to_part_J_per_m2": 0.82, "work_to_part_before_sides_relax_J_per_m2": 1.46, "work_to_part_by_PET_MAD_J_per_m2": 0.84, "contact_angle_degrees": 138, "metal_surface_energy_J_per_m2": 3.13, "ceramic_surface_energy_mean_of_both_faces_J_per_m2": 1.2, "first_layer_above_highest_ceramic_atom_angstrom": 1.57, "first_layer_to_nearest_ceramic_atom": {"Cr–F": {"least_angstrom": 2.06, "mean_angstrom": 2.47}, "Cr–Al": {"least_angstrom": 3.28, "mean_angstrom": 3.54}}, "in_the_top_angstrom_of_a_cell_of_the_bare_face": "1 F", "area_angstrom2": 72.1, "film_principal_strains": [-0.0016, -0.0194], "angle_as_laid_between_film_shortest_in_plane_bond_and_face_shortest_repeat_degrees": 19.1, "k_mesh": [5, 2, 1], "electron_barrier_with_HSE06_edges_eV": 2.97, "ceramic_HSE06_gap_on_its_mesh_eV": 10.71, "barrier_range_over_the_middle_atoms_eV": 1.2, "barrier_definition": "The bulk's HSE06 conduction edge, lined up on the electrostatic potential at the slab's middle atoms, less the slab's r²SCAN+rVV10 Fermi level. The range is the span of those atoms' line-ups. That span is between single sites of a thin, relaxed slab, and isn't the mean's error. In 173 test designs the innermost atoms alone moved the mean by at most about 0.25 eV.", "bulk_HSE06_and_r2SCAN_edges_seconds_on_16_CPUs": 45, "crystals": ["AlF₃ is indexed in R-3c, with a = 4.802 Å, c = 12.491 Å, as DFT relaxed it. It started from the Crystallography Open Database's entry 1000467, which PET-MAD relaxed first."], "structure_relaxed_by_PET_MAD": {"cell_angstrom": [[0.0, 5.002, 0.0], [-14.405, 0.0, 0.0], [0.0, 0.0, 28.84]], "elements": ["F", "F", "F", "F", "F", "F", "F", "F", "F", "Al", "Al", "Al", "Al", "Al", "Al", "F", "F", "F", "F", "F", "F", "F", "F", "F", "F", "F", "F", "F", "F", "F", "F", "F", "F", "Al", "Al", "Al", "Al", "Al", "Al", "F", "F", "F", "F", "F", "F", "F", "F", "F", "F", "F", "F", "F", "F", "F", "F", "F", "F", "Al", "Al", "Al", "Al", "Al", "Al", "F", "F", "F", "F", "F", "F", "F", "F", "F", "Cr", "Cr", "Cr", "Cr", "Cr", "Cr", "Cr", "Cr", "Cr", "Cr", "Cr", "Cr", "Cr", "Cr", "Cr", "Cr", "Cr", "Cr", "Cr", "Cr", "Cr", "Cr", "Cr", "Cr", "Cr", "Cr", "Cr", "Cr", "Cr", "Cr", "Cr", "Cr", "Cr", "Cr", "Cr", "Cr", "Cr", "Cr", "Cr", "Cr", "Cr", "Cr", "Cr", "Cr", "Cr", "Cr", "Cr", "Cr"], "positions_angstrom": [[-6.719, 2.199, 5.5], [-1.917, 2.199, 5.5], [-11.52, 2.199, 5.5], [-8.314, 0.629, 6.813], [-3.512, 0.629, 6.813], [-13.115, 0.629, 6.813], [-8.71, 3.173, 6.856], [-3.908, 3.173, 6.856], [-13.511, 3.173, 6.856], [-9.601, 4.584, 7.382], [-4.8, 4.584, 7.382], [-14.403, 4.584, 7.382], [-7.235, 2.1, 7.082], [-2.433, 2.1, 7.082], [-12.036, 2.1, 7.082], [-6.246, 3.596, 7.564], [-1.445, 3.596, 7.564], [-11.048, 3.596, 7.564], [-5.834, 0.99, 7.54], [-1.032, 0.99, 7.54], [-10.636, 0.99, 7.54], [-7.662, 2.004, 8.924], [-2.861, 2.004, 8.924], [-12.464, 2.004, 8.924], [-9.056, 4.514, 9.027], [-4.255, 4.514, 9.027], [-13.858, 4.514, 9.027], [-5.759, 2.928, 10.357], [-0.957, 2.928, 10.357], [-10.56, 2.928, 10.357], [-6.245, 0.427, 10.357], [-1.443, 0.427, 10.357], [-11.046, 0.427, 10.357], [-7.202, 1.911, 10.707], [-2.401, 1.911, 10.707], [-12.004, 1.911, 10.707], [-9.603, 4.412, 10.707], [-4.802, 4.412, 10.707], [0.0, 4.412, 10.707], [-8.157, 3.386, 11.092], [-3.363, 3.386, 11.099], [-12.97, 3.392, 11.086], [-8.645, 0.892, 11.089], [-3.844, 0.893, 11.086], [-13.452, 0.893, 11.081], [-5.28, 4.334, 12.454], [-0.498, 4.31, 12.44], [-10.065, 4.286, 12.435], [-6.762, 1.795, 12.523], [-1.928, 1.788, 12.472], [-11.58, 1.837, 12.466], [-8.126, 0.223, 13.973], [-3.318, 0.187, 13.949], [-12.954, 0.234, 13.905], [-8.651, 2.741, 14.02], [-3.865, 2.66, 13.837], [-13.486, 2.714, 13.916], [-9.623, 4.245, 14.134], [-4.775, 4.182, 14.141], [-0.015, 4.227, 14.13], [-7.181, 1.712, 14.335], [-2.39, 1.71, 14.236], [-12.013, 1.738, 14.249], [-6.228, 3.225, 14.51], [-1.485, 3.242, 14.501], [-11.092, 3.257, 14.486], [-5.692, 0.669, 14.618], [-0.922, 0.732, 14.506], [-10.535, 0.768, 14.375], [-9.46, 4.338, 15.911], [-4.294, 3.869, 15.899], [-14.039, 4.15, 15.885], [-3.407, 5.214, 17.346], [-1.158, 6.695, 17.47], [-5.936, 8.429, 17.36], [-10.648, 5.236, 17.394], [-8.151, 6.768, 17.447], [-13.054, 8.175, 17.387], [-3.422, 7.445, 17.361], [-1.098, 4.395, 17.427], [-6.004, 5.979, 17.39], [-10.666, 7.419, 17.44], [-8.131, 4.052, 17.418], [-13.016, 6.041, 17.393], [-4.648, 6.742, 19.278], [-2.272, 8.432, 19.263], [-7.05, 5.049, 19.297], [-11.865, 6.72, 19.35], [-9.455, 8.392, 19.31], [-14.286, 5.06, 19.296], [-2.28, 5.916, 19.328], [-14.264, 7.57, 19.298], [-4.675, 4.242, 19.282], [-9.461, 5.872, 19.303], [-7.036, 7.556, 19.351], [-11.856, 4.226, 19.247], [-3.464, 5.06, 21.258], [-1.064, 6.728, 21.258], [-5.865, 8.395, 21.258], [-10.666, 5.06, 21.258], [-8.266, 6.728, 21.258], [-13.067, 8.395, 21.258], [-3.464, 7.562, 21.258], [-1.063, 4.227, 21.258], [-5.865, 5.894, 21.258], [-10.666, 7.562, 21.258], [-8.266, 4.227, 21.258], [-13.067, 5.894, 21.258], [-4.665, 6.728, 23.34], [-2.264, 8.395, 23.34], [-7.065, 5.06, 23.34], [-11.867, 6.728, 23.34], [-9.466, 8.395, 23.34], [-14.268, 5.06, 23.34], [-2.264, 5.894, 23.34], [-14.268, 7.562, 23.34], [-4.665, 4.227, 23.34], [-9.466, 5.894, 23.34], [-7.065, 7.562, 23.34], [-11.867, 4.227, 23.34]]}, "structure_relaxed_by_DFT": {"cell_angstrom": [[0.0, 5.002, 0.0], [-14.405, 0.0, 0.0], [0.0, 0.0, 28.84]], "elements": ["F", "F", "F", "F", "F", "F", "F", "F", "F", "Al", "Al", "Al", "Al", "Al", "Al", "F", "F", "F", "F", "F", "F", "F", "F", "F", "F", "F", "F", "F", "F", "F", "F", "F", "F", "Al", "Al", "Al", "Al", "Al", "Al", "F", "F", "F", "F", "F", "F", "F", "F", "F", "F", "F", "F", "F", "F", "F", "F", "F", "F", "Al", "Al", "Al", "Al", "Al", "Al", "F", "F", "F", "F", "F", "F", "F", "F", "F", "Cr", "Cr", "Cr", "Cr", "Cr", "Cr", "Cr", "Cr", "Cr", "Cr", "Cr", "Cr", "Cr", "Cr", "Cr", "Cr", "Cr", "Cr", "Cr", "Cr", "Cr", "Cr", "Cr", "Cr", "Cr", "Cr", "Cr", "Cr", "Cr", "Cr", "Cr", "Cr", "Cr", "Cr", "Cr", "Cr", "Cr", "Cr", "Cr", "Cr", "Cr", "Cr", "Cr", "Cr", "Cr", "Cr", "Cr", "Cr"], "positions_angstrom": [[-6.719, 2.199, 5.5], [-1.917, 2.199, 5.5], [-11.52, 2.199, 5.5], [-8.314, 0.629, 6.813], [-3.512, 0.629, 6.813], [-13.115, 0.629, 6.813], [-8.71, 3.173, 6.856], [-3.908, 3.173, 6.856], [-13.511, 3.173, 6.856], [-9.601, 4.584, 7.382], [-4.8, 4.584, 7.382], [-14.403, 4.584, 7.382], [-7.235, 2.1, 7.082], [-2.433, 2.1, 7.082], [-12.036, 2.1, 7.082], [-6.246, 3.596, 7.564], [-1.445, 3.596, 7.564], [-11.048, 3.596, 7.564], [-5.834, 0.99, 7.54], [-1.032, 0.99, 7.54], [-10.636, 0.99, 7.54], [-7.662, 2.004, 8.924], [-2.861, 2.004, 8.924], [-12.464, 2.004, 8.924], [-9.056, 4.514, 9.027], [-4.255, 4.514, 9.027], [-13.858, 4.514, 9.027], [-5.759, 2.928, 10.357], [-0.957, 2.928, 10.357], [-10.56, 2.928, 10.357], [-6.245, 0.427, 10.357], [-1.443, 0.427, 10.357], [-11.046, 0.427, 10.357], [-7.202, 1.911, 10.707], [-2.401, 1.911, 10.707], [-12.004, 1.911, 10.707], [-9.603, 4.412, 10.707], [-4.802, 4.412, 10.707], [0.0, 4.412, 10.707], [-8.156, 3.393, 11.06], [-3.36, 3.394, 11.063], [-12.963, 3.398, 11.056], [-8.654, 0.898, 11.054], [-3.853, 0.9, 11.05], [-13.456, 0.9, 11.048], [-5.284, 4.326, 12.434], [-0.498, 4.318, 12.412], [-10.074, 4.286, 12.418], [-6.781, 1.798, 12.489], [-1.949, 1.789, 12.446], [-11.58, 1.828, 12.44], [-8.162, 0.227, 13.912], [-3.345, 0.204, 13.881], [-12.975, 0.229, 13.85], [-8.663, 2.74, 13.968], [-3.872, 2.669, 13.786], [-13.5, 2.71, 13.832], [-9.648, 4.236, 14.134], [-4.786, 4.176, 14.137], [-0.031, 4.218, 14.117], [-7.21, 1.704, 14.32], [-2.411, 1.71, 14.237], [-12.048, 1.728, 14.225], [-6.236, 3.2, 14.5], [-1.506, 3.242, 14.442], [-11.117, 3.238, 14.462], [-5.727, 0.662, 14.572], [-0.943, 0.727, 14.469], [-10.574, 0.754, 14.385], [-9.447, 4.278, 15.892], [-4.26, 3.925, 15.856], [-14.043, 4.109, 15.836], [-3.394, 5.17, 17.443], [-1.025, 6.759, 17.458], [-5.816, 8.456, 17.531], [-10.593, 5.133, 17.452], [-8.144, 6.759, 17.468], [-12.957, 8.361, 17.426], [-3.372, 7.587, 17.356], [-0.98, 4.3, 17.501], [-5.858, 5.978, 17.395], [-10.571, 7.554, 17.518], [-8.154, 4.21, 17.495], [-12.929, 5.959, 17.465], [-4.58, 6.764, 19.547], [-2.19, 8.443, 19.55], [-6.978, 5.096, 19.578], [-11.78, 6.758, 19.557], [-9.377, 8.426, 19.578], [-14.181, 5.087, 19.563], [-2.194, 5.944, 19.542], [-14.181, 7.591, 19.562], [-4.577, 4.264, 19.555], [-9.378, 5.917, 19.575], [-6.974, 7.596, 19.578], [-11.784, 4.259, 19.557], [-3.382, 5.092, 21.665], [-0.981, 6.76, 21.665], [-5.782, 8.427, 21.665], [-10.584, 5.092, 21.665], [-8.183, 6.76, 21.665], [-12.985, 8.427, 21.665], [-3.382, 7.594, 21.665], [-0.981, 4.259, 21.665], [-5.782, 5.926, 21.665], [-10.584, 7.594, 21.665], [-8.183, 4.259, 21.665], [-12.985, 5.926, 21.665], [-4.582, 6.76, 23.748], [-2.181, 8.427, 23.748], [-6.983, 5.092, 23.748], [-11.784, 6.76, 23.748], [-9.384, 8.427, 23.748], [-14.185, 5.092, 23.748], [-2.181, 5.926, 23.748], [-14.185, 7.594, 23.748], [-4.582, 4.259, 23.748], [-9.384, 5.926, 23.748], [-6.983, 7.594, 23.748], [-11.784, 4.259, 23.748]]}, "run_times": ["search of a film's placings with PET-MAD (120 atoms): 157 s on 16 vCPUs (AMD EPYC).", "r²SCAN+rVV10 relaxation of a slab in our DFT code (120 atoms): 420 s on 60 vCPUs (AMD EPYC).", "r²SCAN+rVV10 relaxation of a slab in our DFT code, 5 runs (48 to 72 atoms): 35 to 367 s each on 16 vCPUs (AMD EPYC, Intel Xeon).", "r²SCAN+rVV10 levels of a slab in our DFT code (120 atoms): 73 s on 60 vCPUs (AMD EPYC)."]}